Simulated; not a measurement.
{"formula": "Y4AgBiS8", "space_group": "R3m", "property": "Seebeck coefficient against doping and temperature", "of": {"carriers": "holes"}, "method": {"name": "Boltzmann equation at a constant relaxation time, on HSE06's bands with spin–orbit coupling, as our own script fitted them to its levels and r²SCAN's", "program": "The DFT code and BoltzTraP2 26.3.1", "known_error": "In our only tests with gaps over 1 eV in r²SCAN, on three oxides and TiCoSb, whose gaps reach 2.2 eV, it fell short of all 14 measured coefficients, typically by a third."}, "notes": ["BoltzTraP2 interpolated the bands from 184 k-points that symmetry leaves distinct, and misses further points near the edges by about 2 meV.", "Each mass is that of one parabolic band with as many holes and the same conductivity or Seebeck coefficient.", "The values without an axis are for grains of all orientations side by side.", "While one sign of carrier conducts, the coefficient depends on how the relaxation time changes with energy, and not on its length. The second set of values has scattering in proportion to the density of states, which in doped crystals missed measurements by more, nearly always falling short, and sometimes had the wrong sign.", "The highest power factor is sought among the dopings of 10¹⁷ to 10²¹ per cm³ that give the coefficient the carriers' own sign, and leave the Fermi level within 0.5 eV of the gap.", "Doping only moves the Fermi level in the static crystal's bands, which is crude at 10²¹ per cm³. Phonon drag and polarons are left out, and whether the crystal can be so doped or so heated isn't calculated.", "The remaining notes are on the crystal's structure and ground state.", "r²SCAN+rVV10 puts Cu's and Ag's filled d levels too high, so such a compound's gap is typically 0.6 to 1.1 eV too narrow, and can close.", "With spin–orbit coupling a gap in r²SCAN+rVV10 is usually too narrow, so it needn't be nearer the real one than the gap without."], "values": {"net_doping_per_cm3": [1e+18, 1e+19, 1e+20, 1e+21], "seebeck_coefficient_microvolt_per_K": {"300 K": [570, 372, 177, 40], "600 K": [642, 444, 247, 71], "900 K": [679, 481, 283, 91]}, "seebeck_coefficient_with_scattering_by_density_of_states_microvolt_per_K": {"300 K": [548, 350, 154, 26], "600 K": [611, 413, 216, 53], "900 K": [650, 451, 254, 70]}, "seebeck_coefficient_by_axis_microvolt_per_K": {"a": {"300 K": [599, 400, 203, 48], "600 K": [668, 470, 272, 83], "900 K": [701, 503, 304, 106]}, "c": {"300 K": [563, 365, 170, 37], "600 K": [633, 435, 239, 65], "900 K": [671, 473, 275, 84]}}, "conductivity_over_relaxation_time_1e18_per_ohm_m_s": {"300 K": [0.031, 0.31, 3.1, 25], "600 K": [0.029, 0.29, 2.8, 23], "900 K": [0.026, 0.26, 2.5, 21]}, "conductivity_over_relaxation_time_by_axis_1e18_per_ohm_m_s": {"a": {"300 K": [0.009, 0.091, 0.98, 12], "600 K": [0.01, 0.1, 1.1, 11], "900 K": [0.01, 0.1, 1.0, 9.8]}, "c": {"300 K": [0.076, 0.76, 7.3, 52], "600 K": [0.066, 0.65, 6.4, 48], "900 K": [0.056, 0.56, 5.5, 42]}}, "fermi_level_below_the_valence_band_top_eV": {"300 K": [-0.12, -0.06, 0.02, 0.19], "600 K": [-0.28, -0.16, -0.03, 0.18], "900 K": [-0.46, -0.28, -0.09, 0.16]}, "conductivity_mass_in_electron_masses": {"300 K": [0.9, 0.9, 0.91, 1.1], "600 K": [0.98, 0.98, 1.0, 1.2], "900 K": [1.1, 1.1, 1.1, 1.4]}, "seebeck_mass_in_electron_masses": {"300 K": [1.8, 1.8, 1.7, 1.3], "600 K": [1.6, 1.6, 1.5, 1.2], "900 K": [1.4, 1.4, 1.4, 1.1]}, "highest_power_factor_over_relaxation_time_1e10_W_per_m_K2_s": {"300 K": 9.8, "600 K": 21, "900 K": 26}, "doping_at_that_power_factor_per_cm3": {"300 K": 1e+20, "600 K": 3e+20, "900 K": 3e+20}, "seebeck_coefficient_at_that_power_factor_microvolt_per_K": {"300 K": 159, "600 K": 166, "900 K": 180}, "gap_of_these_bands_eV": 2.55}, "structure": {"cell": {"a": 7.982, "c": 19.795}, "sites": [["Ag", "3a", 0, 0, 0], ["Y", "3a", 0, 0, 0.2557], ["Y", "9b", 0.1708, 0.8292, 0.4626], ["Bi", "3a", 0, 0, 0.6383], ["S", "3a", 0, 0, 0.3885], ["S", "3a", 0, 0, 0.871], ["S", "9b", 0.1599, 0.8401, 0.7172], ["S", "9b", 0.1748, 0.8252, 0.2074]], "relaxed_in": "r²SCAN+rVV10", "starting_structure": "a calculated one from the Alexandria database"}, "ground_state": {"method": "r²SCAN+rVV10", "program": "dft", "energy_above_hull_meV_per_atom": 63, "magnetic_order": "none"}, "notes_on_the_results": {"notes": ["The bands are r²SCAN's, corrected by a fit to HSE06's own levels at 34 k-points. Near the edges the fit misses a point that is left out of it by about 3 meV, on average.", "The bands have a gap of 2.55 eV, against a gap of 2.13 eV in r²SCAN with spin–orbit coupling.", "Within 0.3 eV of their top, the valence bands have maxima at the zone-boundary point k = (0, 0, 1.5) (one valley). Here k is in the reciprocal axes of the conventional cell. Valleys with a barrier of under 15 meV between them count as one."]}, "run_times": {"this_property": ["r²SCAN single point, 2 runs (14 atoms): 10 s (3×3×3 k-mesh) and 20 s (5×5×5 k-mesh) on 4 vCPUs (AMD EPYC).", "r²SCAN single point with band energies, 4 runs (14 atoms, 3×3×3 k-mesh): from 15 s (bands at 14 k-points) to 23 s (bands at 40 k-points) on 4 vCPUs (AMD EPYC), summing to 72 s.", "r²SCAN+SOC single point with band energies, 6 runs (14 atoms, 3×3×3 k-mesh): from 10 s (bands at 4 k-points) to 49 s (bands at 72 k-points) on 16 vCPUs, summing to 3.0 min.", "Gaussian-process model of a hybrid's correction to the bands, 3 runs: 2 s each on 4 vCPUs (AMD EPYC), summing to 6 s.", "HSE06+SOC single point with band energies, 2 runs (14 atoms, 16 k-points, light settings): 5.3 min (bands at 12 k-points) and 7.2 min (bands at 18 k-points) on 32 vCPUs (Intel Xeon).", "BoltzTraP2, band interpolation and Boltzmann transport (14 atoms, 18 bands, 184 irreducible k-points): 6 s on 4 vCPUs (AMD EPYC).", "BoltzTraP2, band interpolation and search for valleys (14 atoms, 18 bands, 184 irreducible k-points): 3 s on 4 vCPUs (AMD EPYC).", "Together these used 7.6 vCPU-hours."]}}